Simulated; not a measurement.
{"formula": "Mo2Te3Se", "space_group": "P3m1", "property": "band gap under pressure", "method": {"name": "r²SCAN+rVV10, from cells of slightly less and more volume with the shape and atoms relaxed, at 0 K", "program": "dft", "known_error": "In our tests of r²SCAN on nine mostly stiff crystals without moments, the gap's dE/d ln V was on average 1.0 eV from the measured one and its dE/dP 7 meV per GPa, though a soft crystal's error per GPa can be many times that."}, "notes": ["Its molecules, chains or layers are only weakly bound to one another, so the modulus, and any slope per GPa, is rough.", "The slopes leave out spin–orbit coupling, which can change them.", "The remaining notes are on the crystal's structure and ground state.", "Without spin–orbit coupling, a narrow gap in r²SCAN+rVV10 of a compound of Sb, Te, Hg or Tl can be too wide as well as too narrow."], "caution": "Some of these results are doubtful; see the notes after them.", "values": {"gap_slope_with_pressure_meV_per_GPa": null, "gap_slope_with_log_volume_eV": null, "least_direct_gap_slope_with_log_volume_eV": -1.35, "hydrostatic_bulk_modulus_GPa": 35.2}, "structure": {"cell": {"a": 3.481, "c": 13.903}, "sites": [["Mo", "1a", 0, 0, 0], ["Mo", "1b", "1/3", "2/3", 0.4844], ["Te", "1a", 0, 0, 0.3535], ["Te", "1a", 0, 0, 0.6149], ["Te", "1b", "1/3", "2/3", 0.8683], ["Se", "1b", "1/3", "2/3", 0.114]], "relaxed_in": "r²SCAN+rVV10", "starting_structure": "a calculated one from the Materials Project"}, "ground_state": {"method": "r²SCAN+rVV10", "program": "dft", "energy_above_hull_meV_per_atom": 21, "band_gap_eV": 0.67, "band_gap_with_spin_orbit_eV": 0.65, "magnetic_order": "none"}, "notes_on_the_results": {"notes": ["With 2% less and more volume (steps of 0.02 in ln V), and the shape and atoms relaxed, the pressure changes by +0.79 and −0.62 GPa, which is a bulk modulus of 35.2 GPa. Each 1% of volume changes a by 0.16% and c by 0.69%.", "The r²SCAN+rVV10 gap changes by −20 meV when squeezed and by +11 meV when stretched. Those make no single slope. The squeezed side alone gives a dE/d ln V of 0.98 eV and the stretched side 0.53, and neither counts as a result.", "The least direct gap changes by +26 meV when squeezed and by −28 meV when stretched, so its dE/d ln V is −1.35 eV and its dE/dP is 38.4 meV per GPa.", "The remaining notes are on the crystal's structure and ground state.", "Learned potentials relaxed some other structures of this formula and put them higher, and DFT didn't calculate them, so one may still be lower."]}, "run_times": {"this_property": ["r²SCAN+rVV10 relaxation in a fixed cell, 7 runs (6 atoms, 324 k-points): from 7 s (1 step) to 15 s (5 steps) on 16 vCPUs (AMD EPYC), summing to 77 s.", "r²SCAN+rVV10 single point with band energies, 3 runs (6 atoms, 225 k-points): from 12 s (bands at 31 k-points) to 17 s (bands at 51 k-points) on 4 vCPUs (AMD EPYC), summing to 45 s.", "Together these used 24 vCPU-minutes."]}}